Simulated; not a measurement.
{"formula": "Y2Ir2Sn", "space_group": "C2/c", "property": "electric field gradients and quadrupole couplings", "method": {"name": "r²SCAN", "program": "dft", "known_error": "These runs use's own PAW data, which differ from the ground state's."}, "notes": ["The gradients are for atoms at rest. Vzz is the tensor's principal value of largest size. A coupling is the size of eQVzz/h, for the isotope's tabulated quadrupole moment Q (Stone, IAEA, INDC(NDS)-0833, 2021).", "Spin–orbit coupling is left out, which can move the gradients at and beside Ir and Sn. In our tests it moved some heavy elements' by next to nothing, and Bi's in Bi₂Se₃ by over half."], "caution": "Some of these results are doubtful; see the notes after them.", "structure": {"cell": {"a": 10.059, "b": 5.515, "c": 8.021, "beta": 104.32}, "sites": [["Y", "8f", 0.1466, 0.1572, 0.1486], ["Ir", "8f", 0.1401, 0.3592, 0.4996], ["Sn", "4e", 0, 0.6586, 0.25]], "relaxed_in": "r²SCAN", "starting_structure": "a calculated one from the Alexandria database"}, "values": {"sites": {"Y": {"Vzz_1e21_V_per_m2": -5.79, "asymmetry": 0.96}, "Ir": {"Vzz_1e21_V_per_m2": -21.1, "asymmetry": 0.92, "Vzz_axis": "towards a neighbouring Ir", "isotope": "191Ir", "quadrupole_coupling_size_MHz": 416, "highest_NQR_line_MHz": 236}, "Sn": {"Vzz_1e21_V_per_m2": -7.71, "asymmetry": 0.8}}}, "ground_state": {"method": "r²SCAN", "program": "dft", "energy_above_hull_meV_per_atom": 0, "magnetic_order": "none"}, "notes_on_the_results": {"notes": ["By Löwdin's projections in the DFT code, Ir's d orbitals hold 8.15 electrons, and dxy + dx²−y² − (dxz + dyz)/2 − dz² is +0.20, with z along the axis of Vzz. These counts move charge from anions to cations, so they compare only between sites with like neighbours, and to about 0.03 electron. A positive imbalance makes Vzz more positive, but uneven p orbitals, which aren't counted, often outweigh it.", "The gradient at Ir is less sure than the known error says.", "At Y and Sn, a coarser mesh of k-points may change the gradient by up to a quarter, or by 0.04 × 10²¹ V/m² where it is small.", "Where the asymmetry is near 1, Vzz's sign and axis say little."]}, "run_times": {"this_property": ["r²SCAN single point with electric field gradients (10 atoms, 1,920 k-points): 59 s on 16 vCPUs (Intel Xeon).", "r²SCAN single point with electric field gradients on a coarser k-mesh as a check (10 atoms, 1,008 k-points): 4.2 min on 4 vCPUs (Intel Xeon).", "r²SCAN single point (10 atoms, 405 k-points): 15 s on 16 vCPUs (AMD EPYC).", "Together these used 36 vCPU-minutes."]}}